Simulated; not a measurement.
{"formula": "Ce2Ac2O7", "space_group": "Fd-3m", "property": "lattice thermal conductivity", "of": {"temperature_K": 300}, "method": {"name": "the phonons' Boltzmann equation with three-phonon, four-phonon and isotope scattering, and wave-like tunnelling between branches, on forces from r²SCAN", "program": "The DFT code, phono3py 4.13 and FourPhonon 1.3, with our own scripts for the force constants", "known_error": "In our test of r²SCAN near 300 K on 44 crystals that are bonded in three dimensions, it lay typically 13% above single crystals' measured values and 50% above polycrystals', and one in ten was off by a factor of 2."}, "notes": ["The crystal is taken as perfectly ordered, and any mixing of its elements on one kind of site, as in a solid solution, would usually lower the conductivity, and greatly if their masses differ widely.", "The conductivity is a mean over directions, for the perfect lattice as it is at 0 K, whether or not that survives to this temperature.", "The force constants were fitted to the forces in 32 randomly displaced supercells, with Born charges found by perturbation theory with r²SCAN.", "The strongest bonds set the cubic forces' share, which says little of a loosely held atom.", "The carriers' medians are weighted by the heat that each mode carries, and that of the free path needn't be the product of the other two. These medians follow whichever modes still carry the heat, so more scattering can raise them.", "Branches are counted from the lowest at each wavevector.", "The phonons' mesh has 343 wavevectors, and a listed mode's share of the heat is that of all its equivalent wavevectors together. The modes nearest Γ also stand for the longer waves that the mesh misses, so their shares, and those of the lowest frequencies, depend on the mesh.", "Tunnelling between branches is in the conductivity, and is left out of the shares of the heat and of the medians.", "Ac is taken as one isotope, and the defects that radioactive decay leaves in a real crystal, which lower its conductivity, are left out.", "Wavevectors q are in the reciprocal axes of the conventional cell.", "The vibrations are calculated without spin–orbit coupling, which can shift them with such heavy atoms.", "The remaining notes are on the crystal's structure and ground state.", "The gap in r²SCAN is typically 20 to 30% too narrow, by our tests.", "With spin–orbit coupling a gap in r²SCAN is usually too narrow, so it needn't be nearer the real one than the gap without."], "structure": {"origin_choice": 2, "cell": {"a": 11.395}, "sites": [["Ce", "16c", 0, 0, 0], ["Ac", "16d", 0.5, 0.5, 0.5], ["O", "8b", 0.375, 0.375, 0.375], ["O", "48f", 0.3393, 0.125, 0.125]], "relaxed_in": "r²SCAN", "starting_structure": "a calculated one from the Alexandria database"}, "values": {"conductivity_W_per_m_K": 3.0, "isotopically_pure_conductivity_W_per_m_K": 3.0, "conductivity_in_100_nm_grains_W_per_m_K": 1.8, "frequency_below_which_heat_is_carried_in_100_nm_grains_cm-1": {"50%": 48, "90%": 187}, "percent_of_heat_by_the_lowest_three_branches_in_100_nm_grains": 64, "lattice_thermal_diffusivity_mm2_per_s": 1.4, "isochoric_heat_capacity_MJ_per_m3_K": 2.12, "heat_carriers": {"median_free_path_nm": 67, "median_speed_km_per_s": 2.6, "median_lifetime_ps": 18, "percent_of_heat_capacity_that_carries_half_the_heat": 0.28}, "frequency_below_which_heat_is_carried_cm-1": {"50%": 38, "90%": 115}, "percent_of_heat_by_frequency_cm-1": {"0 to 40": 60, "40 to 60": 17, "60 to 80": 6, "80 to 100": 6, "100 to 120": 2, "120 to 140": 1, "140 to 160": 1, "160 to 180": 1, "180 to 200": 1, "over 200": 5}, "percent_of_heat_by_branch": {"1": 34, "2": 29, "3": 15, "4": 0, "5": 0, "6": 4, "7 to 66": 18}, "modes_that_carry_the_most_heat": [{"branch": 1, "at": "q = (1/7, 1/7, 1/7)", "equivalent_wavevectors": 8, "frequency_cm-1": 20, "speed_km_per_s": 2.7, "lifetime_ps": 110, "percent_of_heat": 13.7}, {"branch": 2, "at": "q = (1/7, 1/7, 1/7)", "equivalent_wavevectors": 8, "frequency_cm-1": 20, "speed_km_per_s": 2.7, "lifetime_ps": 110, "percent_of_heat": 13.7}, {"branch": 3, "at": "q = (1/7, 1/7, 1/7)", "equivalent_wavevectors": 8, "frequency_cm-1": 39, "speed_km_per_s": 5.1, "lifetime_ps": 17, "percent_of_heat": 8.0}, {"branch": 3, "at": "q = (2/7, 0, 0)", "equivalent_wavevectors": 6, "frequency_cm-1": 43, "speed_km_per_s": 4.9, "lifetime_ps": 18, "percent_of_heat": 5.4}, {"branch": 1, "at": "q = (2/7, 2/7, 0)", "equivalent_wavevectors": 12, "frequency_cm-1": 31, "speed_km_per_s": 2.4, "lifetime_ps": 42, "percent_of_heat": 4.9}, {"branch": 1, "at": "q = (3/7, 1/7, 1/7)", "equivalent_wavevectors": 24, "frequency_cm-1": 38, "speed_km_per_s": 2.5, "lifetime_ps": 18, "percent_of_heat": 4.2}, {"branch": 1, "at": "q = (2/7, 0, 0)", "equivalent_wavevectors": 6, "frequency_cm-1": 24, "speed_km_per_s": 2.8, "lifetime_ps": 39, "percent_of_heat": 3.8}, {"branch": 2, "at": "q = (2/7, 0, 0)", "equivalent_wavevectors": 6, "frequency_cm-1": 24, "speed_km_per_s": 2.8, "lifetime_ps": 39, "percent_of_heat": 3.8}], "heat_capacity_weighted_anharmonic_linewidth_percent_of_frequency": 3.7, "cubic_forces_at_classical_thermal_displacements_percent_of_harmonic": 14, "four_phonon_percent_of_heat_carrying_phonons_scattering": 6, "tunnelling_percent_of_conductivity": 11}, "ground_state": {"method": "r²SCAN", "program": "dft", "energy_above_hull_meV_per_atom": 0, "magnetic_order": "none"}, "notes_on_the_results": {"notes": ["The conductivity would be 6% higher without four-phonon scattering, and unchanged in the relaxation-time approximation.", "Our own correction for the longest sound waves, which phono3py's mesh samples poorly, gives 20% of the conductivity.", "The grains' walls are taken to scatter every phonon. The conductivity in grains includes 0.32 W/(m K) of tunnelling, which was calculated again with the walls' scattering added to the modes' widths.", "Tunnelling isn't calculated again for the mean values without four-phonon scattering and with one isotope of each element, but is held at 0.32 W/(m K).", "By the fitted force constants, the lowest optical mode at Γ is 61 cm⁻¹, with 98% of its kinetic energy on Ac; and the lowest mode of the waves that double the cell, at L, is 55 cm⁻¹, moving the atoms mostly across the wavevector, with 86% of its kinetic energy on Ac. A mode can be low because its atoms are heavy, so these shares needn't show which atom is held most loosely.", "A separate calculation of its harmonic spectrum, by frozen waves, found no imaginary mode at its own wavevectors."]}, "run_times": {"this_property": ["Drawing of randomly displaced supercells: 1 s on 4 vCPUs (AMD EPYC).", "r²SCAN single point, 36 runs: from 29 s (66 atoms, 4 k-points) to 4.1 min (110 atoms, 2 k-points) on 16 vCPUs, summing to 52 min.", "r²SCAN DFPT permittivity and Born charges with their ground state (22 atoms, 4×4×4 k-mesh, 4×4×4 k-mesh for the field's response in a reduced basis): 3.4 min on 16 vCPUs (AMD EPYC).", "phono3py and FourPhonon, phonon Boltzmann transport with three-phonon scattering and randomly sampled four-phonon processes, after a fit of force constants to given forces (22 atoms, 343 three-phonon q-points): 65 s on 16 vCPUs (Intel Xeon).", "Together these used 15 vCPU-hours."]}}